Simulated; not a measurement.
{"formula": "AuCN", "space_group": "P6mm", "property": "lattice thermal conductivity", "of": {"temperature_K": 300}, "method": {"name": "the phonons' Boltzmann equation with three-phonon, four-phonon and isotope scattering, and wave-like tunnelling between branches, on forces from r²SCAN+rVV10", "program": "The DFT code, phono3py 4.13 and FourPhonon 1.3, with our own scripts for the force constants", "known_error": "In our test of r²SCAN+rVV10 near 300 K on 14 crystals of layers or chains, and none of molecules, it was typically a factor of 1.4 from the measured value, and mostly too high."}, "notes": ["The conductivity is a mean over directions, for the perfect lattice as it is at 0 K, whether or not that survives to this temperature.", "The force constants were fitted to the forces in 96 randomly displaced supercells, with Born charges found by perturbation theory with r²SCAN.", "Across weak bonds the value is the least sure: in three layered crystals, other random supercells moved it by 11 to 24%, and the ratio of the best direction to the worst by up to 37%.", "The strongest bonds set the cubic forces' share, which says little of a loosely held atom.", "The carriers' medians are weighted by the heat that each mode carries, and that of the free path needn't be the product of the other two. These medians follow whichever modes still carry the heat, so more scattering can raise them.", "The carriers' speed along a direction is only its part that way, and the figures that name no direction are of the mean.", "Branches are counted from the lowest at each wavevector.", "The phonons' mesh has 5,733 wavevectors, and a listed mode's share of the heat is that of all its equivalent wavevectors together. The modes nearest Γ also stand for the longer waves that the mesh misses, so their shares, and those of the lowest frequencies, depend on the mesh. The four-phonon rates are sampled at random, so the lifetime and share of a mode that is scattered mostly that way can be far off.", "Tunnelling between branches is in the conductivity, and is left out of the shares of the heat and of the medians.", "The grains' walls are taken to scatter every phonon. The values by axis within one grain include tunnelling.", "The crystal is taken as perfectly ordered, and any mixing of its elements on one kind of site, as in a solid solution, would usually lower the conductivity, and greatly if their masses differ widely.", "Wavevectors q are in the reciprocal axes of the conventional cell.", "The values leave out spin–orbit coupling.", "The remaining notes are on the crystal's structure and ground state.", "With spin–orbit coupling a gap in r²SCAN+rVV10 is usually too narrow, so it needn't be nearer the real one than the gap without."], "caution": "Some of these results are doubtful; see the notes after them.", "structure": {"cell": {"a": 3.325, "c": 5.073}, "sites": [["Au", "1a", 0, 0, 0], ["C", "1a", 0, 0, 0.3804], ["N", "1a", 0, 0, 0.6082]], "relaxed_in": "r²SCAN+rVV10", "starting_structure": "a calculated one from the Materials Project"}, "values": {"conductivity_W_per_m_K": 19, "conductivity_by_axis_W_per_m_K": {"a": 1.2, "b": 1.2, "c": 55}, "isotopically_pure_conductivity_W_per_m_K": 19, "conductivity_in_100_nm_grains_W_per_m_K": 14, "conductivity_by_axis_within_one_100_nm_grain_W_per_m_K": {"a": 0.93, "b": 0.93, "c": 41}, "frequency_below_which_heat_is_carried_in_100_nm_grains_cm-1": {"50%": 136, "90%": 202}, "percent_of_heat_by_the_lowest_three_branches_in_100_nm_grains": 79, "lattice_thermal_diffusivity_mm2_per_s": 10, "isochoric_heat_capacity_MJ_per_m3_K": 1.91, "heat_carriers": {"median_free_path_nm": 28, "median_speed_km_per_s": 6.9, "median_lifetime_ps": 3.4, "percent_of_heat_capacity_that_carries_half_the_heat": 3.9}, "heat_carriers_along_the_best_direction": {"median_speed_km_per_s": 6.9, "median_lifetime_ps": 3.3, "percent_of_heat_capacity_that_carries_half_the_heat": 3.5}, "heat_carriers_along_the_worst_direction": {"median_speed_km_per_s": 0.84, "median_lifetime_ps": 6.0, "percent_of_heat_capacity_that_carries_half_the_heat": 1.4}, "frequency_below_which_heat_is_carried_cm-1": {"50%": 136, "90%": 190}, "percent_of_heat_by_frequency_cm-1": {"0 to 75": 31, "75 to 100": 16, "100 to 125": 0, "125 to 150": 28, "150 to 175": 10, "175 to 200": 6, "200 to 225": 4, "over 225": 4}, "percent_of_heat_by_branch": {"1": 3, "2": 14, "3": 66, "4": 10, "5": 6, "6": 1, "7 to 9": 1}, "modes_that_carry_the_most_heat": [{"branch": 3, "at": "q = (1/21, 0, 1/13)", "equivalent_wavevectors": 12, "frequency_cm-1": 51, "speed_km_per_s": 9.7, "lifetime_ps": 14, "percent_of_heat": 1.9}, {"branch": 3, "at": "q = (2/21, 1/21, 1/13)", "equivalent_wavevectors": 24, "frequency_cm-1": 51, "speed_km_per_s": 9.4, "lifetime_ps": 9.0, "percent_of_heat": 1.7}, {"branch": 3, "at": "q = (1/21, 1/21, 1/13)", "equivalent_wavevectors": 12, "frequency_cm-1": 51, "speed_km_per_s": 9.6, "lifetime_ps": 14, "percent_of_heat": 1.6}, {"branch": 3, "at": "q = (4/21, 1/21, 1/13)", "equivalent_wavevectors": 24, "frequency_cm-1": 52, "speed_km_per_s": 8.7, "lifetime_ps": 9.5, "percent_of_heat": 1.5}, {"branch": 3, "at": "q = (1/7, 1/21, 1/13)", "equivalent_wavevectors": 24, "frequency_cm-1": 52, "speed_km_per_s": 9.2, "lifetime_ps": 7.0, "percent_of_heat": 1.2}, {"branch": 3, "at": "q = (1/7, 2/21, 1/13)", "equivalent_wavevectors": 24, "frequency_cm-1": 52, "speed_km_per_s": 8.8, "lifetime_ps": 6.9, "percent_of_heat": 1.1}, {"branch": 3, "at": "q = (2/21, 2/21, 1/13)", "equivalent_wavevectors": 12, "frequency_cm-1": 52, "speed_km_per_s": 9.2, "lifetime_ps": 12, "percent_of_heat": 1.1}, {"branch": 3, "at": "q = (2/21, 0, 1/13)", "equivalent_wavevectors": 12, "frequency_cm-1": 51, "speed_km_per_s": 9.5, "lifetime_ps": 9.8, "percent_of_heat": 1.0}], "heat_capacity_weighted_anharmonic_linewidth_percent_of_frequency": 3.4, "that_linewidth_without_four_phonon_scattering_percent": 1.3, "cubic_forces_at_classical_thermal_displacements_percent_of_harmonic": 16, "four_phonon_percent_of_heat_carrying_phonons_scattering": 30, "tunnelling_percent_of_conductivity": 1}, "ground_state": {"method": "r²SCAN+rVV10", "program": "dft", "energy_above_hull_meV_per_atom": 396, "magnetic_order": "none"}, "notes_on_the_results": {"notes": ["The conductivity would be 134% higher without four-phonon scattering, and 16% lower in the relaxation-time approximation. The rise without four-phonon scattering is more than those collisions' share suggests, partly since it rests on modes with little other scattering, which are sampled coarsely.", "By the fitted force constants, the lowest optical mode at Γ is 223 cm⁻¹, moving the atoms mostly perpendicular to c, with 77% of its kinetic energy on N, 13% on C and 10% on Au; and the lowest mode of the waves that double the cell, at M, is 20 cm⁻¹, moving the atoms mostly along c, with 88% of its kinetic energy on Au. Under 40 cm⁻¹ the fit can be off by tens of cm⁻¹, and can hide a weak instability. A mode can be low because its atoms are heavy, so these shares needn't show which atom is held most loosely.", "The widths and the four-phonon share may be too high, and the conductivity too low, since the crystal has stiff bonds, with phonons up to 2281 cm⁻¹, and where such bonds swing, as in a molecular ion, this method can overstate four-phonon scattering.", "A separate calculation of its harmonic spectrum, by frozen waves, found no imaginary mode at its own wavevectors.", "The remaining notes are on the crystal's structure and ground state.", "At its size, the gap in r²SCAN+rVV10 is typically 20 to 40% too narrow, by our tests, and can be under half the real one."]}, "run_times": {"this_property": ["Drawing of randomly displaced supercells: 1 s on 4 vCPUs (AMD EPYC).", "r²SCAN+rVV10 single point, 34 runs: from 5 s (27 atoms, 18 k-points) to 16 s (30 atoms, 15 k-points) on 16 vCPUs, summing to 4.2 min.", "r²SCAN+rVV10 single point, 66 runs: from 6 s (18 atoms, 20 k-points) to 33 s (24 atoms, 18 k-points) on 4 vCPUs, summing to 21 min.", "r²SCAN DFPT permittivity and Born charges with their ground state (3 atoms, 600 k-points, 2,560-point k-mesh for the density and further k-points of its own for the field's response): 19 s on 4 vCPUs (AMD EPYC).", "phono3py and FourPhonon, phonon Boltzmann transport with three-phonon scattering and randomly sampled four-phonon processes, after a fit of force constants to given forces (3 atoms, 5,733 three-phonon q-points): 4.1 min on 16 vCPUs (Intel Xeon).", "Together these used 3.6 vCPU-hours."]}}